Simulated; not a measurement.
{"formula": "Ba8Cr3N8", "space_group": "C2/m", "property": "band gap", "method": {"name": "HSE06, without phonons or spin–orbit coupling", "program": "dft", "known_error": "In our tests on 44 magnetic insulators of 3d metals, HSE06 missed the measured gap, mostly an edge of absorption, by 0.7 eV on average, and was usually too wide."}, "notes": ["Whether the gap is direct is judged in the zone of the magnetic cell, which is twice as large as the crystal's primitive cell and folds its bands.", "HSE06 can open a false gap in a magnetic chalcogenide, pnictide or intermetallic compound of V, Cr, Fe, Co or Ni that is really a metal, or make a real gap far too wide: in one of our tests three times the measured one.", "The remaining notes are on the crystal's structure and ground state.", "r²SCAN can choose the wrong magnetic order, or give one to a crystal that really has none.", "r²SCAN puts the magnetic metals Cr, Fe and Co too low in energy beside many of their compounds, so this crystal's energy above the hull may be too high."], "caution": "The crystal's structure or ground state is in some doubt; see the notes after the results.", "values": {"band_gap_eV": 0.32, "gap_type": "indirect", "least_direct_gap_eV": 0.35}, "structure": {"cell": {"a": 20.214, "b": 5.61, "c": 8, "beta": 106.86}, "sites": [["Ba", "4i", 0.0989, 0, 0.4446], ["Ba", "4i", 0.1675, 0, 0.9664], ["Ba", "4i", 0.2995, 0, 0.6988], ["Ba", "4i", 0.4687, 0, 0.2273], ["Cr", "2a", 0, 0, 0], ["Cr", "4i", 0.3132, 0, 0.2994], ["N", "4i", 0.023, 0, 0.8025], ["N", "4i", 0.233, 0, 0.3332], ["N", "4i", 0.3192, 0, 0.0918], ["N", "4i", 0.387, 0, 0.4745]], "relaxed_in": "r²SCAN", "starting_structure": "a guess, made by putting other elements into a known structure and scaling its cell"}, "ground_state": {"method": "r²SCAN", "program": "dft", "energy_above_hull_meV_per_atom": 83, "band_gap_eV": 0.22, "magnetic_order": "antiferromagnetic"}, "notes_on_the_results": {"notes": ["The remaining notes are on the crystal's structure and ground state.", "In its magnetic order, a distortion strains the crystal by up to 0.5% and shifts atoms by up to 0.03 Å, which is averaged out in the structure that is given.", "Calculated moments can open a gap as narrow as this crystal's in one that is really a metal, as r²SCAN's do in TaSe₂, though a real gap may also be wider."]}, "run_times": {"this_property": ["HSE06 single point with band energies, 3 runs (38 atoms, 8 k-points, bands at 7 k-points, spin-polarised): 77 s to 1.8 min each on 32 vCPUs (AMD EPYC), summing to 4.6 min.", "PBEsol+U single point, 2 runs (38 atoms, 6 k-points, spin-polarised): 32 s each on 4 vCPUs (AMD EPYC).", "PBEsol+U search for the lowest filling of the orbitals (38 atoms, 6 k-points, spin-polarised, light settings): 2.8 min on 4 vCPUs (AMD EPYC).", "Together these used 2.7 vCPU-hours."]}}